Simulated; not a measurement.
{"formula": "Sm4N2S3", "space_group": "C2/m", "property": "Bader charges", "method": {"name": "r²SCAN, with Bader's analysis of the density", "program": "our DFT code", "known_error": "In our tests on ten compounds of lanthanides with 4f in the core, our DFT code's charge on the lanthanide was 0.03 to 0.08 e higher than VASP's, and no other element's differed by more."}, "notes": ["A Bader charge is not an oxidation state: in a salt it's usually smaller, and in an alloy it also counts how the atoms share the space.", "Our own script averages the atoms' charges, and gives any maximum of the density on a bond between two like atoms of a non-metal or metalloid to those atoms.", "The remaining notes are on the crystal's structure and ground state.", "Sm is calculated as trivalent, with its 4f electrons held in the core, so their moment and levels are left out. Its PAW file is pslibrary's, regenerated with an added f projector that was set by agreement with VASP.", "Sm's empty 4f level may really lie below the conduction band, and narrow the gap.", "The gap in r²SCAN is typically 20 to 30% too narrow, by our tests."], "caution": "The crystal's structure or ground state is in some doubt; see the notes after the results.", "values": {"mean_charges_e": {"Sm": 1.92, "N": -1.75, "S": -1.39}, "mean_basin_volumes_Å3": {"Sm": 18.2, "N": 18.9, "S": 31.6}}, "structure": {"cell": {"a": 13.246, "b": 3.927, "c": 10.137, "beta": 128.82}, "sites": [["Sm", "4i", 0.2439, 0, 0.3529], ["Sm", "4i", 0.4367, 0, 0.1441], ["N", "4i", 0.3543, 0, 0.6397], ["S", "2a", 0, 0, 0], ["S", "4i", 0.1698, 0, 0.781]], "relaxed_in": "r²SCAN", "starting_structure": "a measured one from the Crystallography Open Database"}, "ground_state": {"method": "r²SCAN", "program": "our DFT code", "energy_above_hull_meV_per_atom": 0, "magnetic_order_without_4f_moments": "none"}, "notes_on_the_results": {"notes": ["The remaining notes are on the crystal's structure and ground state.", "Learned potentials relaxed some other structures of this formula and put them higher, and DFT didn't calculate them, so one may still be lower."]}, "run_times": {"this_property": ["Our DFT code, r²SCAN single point with Bader charges (9 atoms, 180 k-points): 16 s on 4 vCPUs (AMD EPYC)."]}}